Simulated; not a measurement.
{"material": "amorphous Hf₀.₉Sr₀.₁O₁.₉ on 4H-SiC", "family": "amorphous insulators on GaN and silicon carbide", "design": {"channel": "4H-SiC", "host": "Hf", "guest": "Sr", "share": 0.1, "nitrogen": 0}, "what": "one periodic stack of amorphous Hf₀.₉Sr₀.₁O₁.₉ and 4H-SiC(0001), with two interfaces", "formula": "Hf29Sr3C120H24O73Si120", "method": "Quenched from the melt with the learned potential PET-MAD, and partly relaxed in r²SCAN with the channel's inner planes held. The barriers use this stack's line-up, HSE06 edges for the channel, and dielectric-dependent PBE0 edges for the vibrating glass. The channel is two mirrored halves, whose backs are capped with hydrogen and face each other across a gap.", "check_against_measurements": {"summary": "Barriers for holes were compared with 18 photoemission values from three groups, mostly of simple oxides on GaN. A change of insulator within one group's values was 0.63 eV off, against 1.03 eV for predicting no change, but among the metal oxides alone it was hardly better than predicting no change. Barriers for electrons failed the same check (1.6 eV off, no better than no change), and oxynitrides, the interface's own dipole and the other properties are unchecked.", "properties": {"barrier for holes": {"bar": "missed, with an error in a change of 0.63 eV, where 0.5 was allowed and predicting no change gives 1.03", "least_change_taken_as_resolved": "0.65 eV"}}, "failed": {"barrier for electrons": "an error in a change of 1.63 eV, against a bar of 0.50 and 1.60 for predicting no change"}}, "known_limit": "Against 12 measured cases on GaN and SiC, ten of this method's conduction edges were within about 0.8 eV, as often high as low. MgO's was about 3 eV too low, and that of an oxide of Al and Ti 1.5 eV too high. So a change in the barrier for electrons between insulators was no better than predicting none.", "caveats": ["By our own rule, a cell is partly crystallised if its cations' strongest Bragg peak is over half a perfect crystal's. Glassy ones have 0.15 to 0.4 of it, and some lie between.", "The hybrid's gaps of these glasses can miss those of real films by about 2 eV either way. Silica's is 9.9 eV against a measured 8.9 (Afanas'ev and Stesmans, 2000), and MgO's barriers on GaN are 2.3 eV for holes and 0.1 for electrons, against a measured 1.2 and 2.8 (Supardan and colleagues, 2019)."], "against_photoemission": "This very pair wasn't compared. In the check's HfO₂ on 4H-SiC, the insulator's conduction edge over the channel's valence edge is 0.23 eV above one group's measured value, and the barrier for holes is 0.57 eV above one group's measured value. This design may miss by another amount.", "quench_ps": 13.8, "partly_crystallised": false, "strongest_bragg_peak_of_the_cations": 0.402, "barriers_ev": {"electrons": 1.068, "holes": 1.926}, "r2scan_gap_at_one_k_point_ev": 2.935, "largest_force_left_ev_angstrom": 0.255, "structure_from_learned_potential": {"lattice_angstrom": [[9.228, 5.328, 0.0], [-9.228, 5.328, 0.0], [0.0, 0.0, 44.04]], "sites_fractional": [["Si", 0.9928, 0.5008, 0.6216], ["Si", 0.1713, 0.8361, 0.6226], ["Si", 0.0038, 0.0032, 0.6214], ["Si", 0.1638, 0.3325, 0.6233], ["Si", 0.3404, 0.6728, 0.6232], ["Si", 0.3323, 0.1652, 0.6204], ["Si", 0.5006, 0.5006, 0.6237], ["Si", 0.671, 0.8379, 0.6216], ["Si", 0.5042, 0.0038, 0.6228], ["Si", 0.6643, 0.3353, 0.6221], ["Si", 0.8351, 0.6705, 0.6231], ["Si", 0.8349, 0.1675, 0.6244], ["C", 0.1682, 0.6672, 0.6094], ["C", 0.3359, 0.9998, 0.6076], ["C", 0.1676, 0.1693, 0.6073], ["C", 0.334, 0.5013, 0.6096], ["C", 0.5035, 0.8375, 0.6077], ["C", 0.4991, 0.3352, 0.608], ["C", 0.6671, 0.6674, 0.6087], ["C", 0.8369, 0.004, 0.608], ["C", 0.67, 0.1704, 0.6091], ["C", 0.8291, 0.5025, 0.6074], ["C", 0.0029, 0.8347, 0.6085], ["C", 0.9982, 0.3347, 0.6087], ["Si", 0.1672, 0.6668, 0.5656], ["Si", 0.3337, 0.9995, 0.5649], ["Si", 0.1666, 0.1673, 0.5648], ["Si", 0.3335, 0.5002, 0.5658], ["Si", 0.5004, 0.834, 0.5651], ["Si", 0.5, 0.3342, 0.565], ["Si", 0.6665, 0.6662, 0.5654], ["Si", 0.8339, 0.0012, 0.5652], ["Si", 0.6676, 0.1673, 0.5656], ["Si", 0.8322, 0.5004, 0.5649], ["Si", 0.0004, 0.8333, 0.5653], ["Si", 0.9993, 0.3331, 0.5656], ["C", 0.1667, 0.5, 0.5509], ["C", 0.3333, 0.8333, 0.5509], ["C", 0.1667, 1.0, 0.5509], ["C", 0.3333, 0.3333, 0.5509], ["C", 0.5, 0.6667, 0.5509], ["C", 0.5, 0.1667, 0.5509], ["C", 0.6667, 0.5, 0.5509], ["C", 0.8333, 0.8333, 0.5509], ["C", 0.6667, 1.0, 0.5509], ["C", 0.8333, 0.3333, 0.5509], ["C", 0.0, 0.6667, 0.5509], ["C", 0.0, 0.1667, 0.5509], ["Si", 0.1667, 0.5, 0.5079], ["Si", 0.3333, 0.8333, 0.5079], ["Si", 0.1667, 1.0, 0.5079], ["Si", 0.3333, 0.3333, 0.5079], ["Si", 0.5, 0.6667, 0.5079], ["Si", 0.5, 0.1667, 0.5079], ["Si", 0.6667, 0.5, 0.5079], ["Si", 0.8333, 0.8333, 0.5079], ["Si", 0.6667, 1.0, 0.5079], ["Si", 0.8333, 0.3333, 0.5079], ["Si", 0.0, 0.6667, 0.5079], ["Si", 0.0, 0.1667, 0.5079], ["C", 0.1667, 0.6667, 0.4936], ["C", 0.3333, 0.0, 0.4936], ["C", 0.1667, 0.1667, 0.4936], ["C", 0.3333, 0.5, 0.4936], ["C", 0.5, 0.8333, 0.4936], ["C", 0.5, 0.3333, 0.4936], ["C", 0.6667, 0.6667, 0.4936], ["C", 0.8333, 0.0, 0.4936], ["C", 0.6667, 0.1667, 0.4936], ["C", 0.8333, 0.5, 0.4936], ["C", 0.0, 0.8333, 0.4936], ["C", 0.0, 0.3333, 0.4936], ["Si", 0.1667, 0.6667, 0.4507], ["Si", 0.3333, 0.0, 0.4507], ["Si", 0.1667, 0.1667, 0.4507], ["Si", 0.3333, 0.5, 0.4507], ["Si", 0.5, 0.8333, 0.4507], ["Si", 0.5, 0.3333, 0.4507], ["Si", 0.6667, 0.6667, 0.4507], ["Si", 0.8333, 0.0, 0.4507], ["Si", 0.6667, 0.1667, 0.4507], ["Si", 0.8333, 0.5, 0.4507], ["Si", 0.0, 0.8333, 0.4507], ["Si", 0.0, 0.3333, 0.4507], ["C", 1.0, 0.5, 0.4366], ["C", 0.1667, 0.8333, 0.4366], ["C", 0.0, 0.0, 0.4366], ["C", 0.1667, 0.3333, 0.4366], ["C", 0.3333, 0.6667, 0.4366], ["C", 0.3333, 0.1667, 0.4366], ["C", 0.5, 0.5, 0.4366], ["C", 0.6667, 0.8333, 0.4366], ["C", 0.5, 1.0, 0.4366], ["C", 0.6667, 0.3333, 0.4366], ["C", 0.8333, 0.6667, 0.4366], ["C", 0.8333, 0.1667, 0.4366], ["Si", 1.0, 0.5, 0.3936], ["Si", 0.1667, 0.8333, 0.3936], ["Si", 0.0, 0.0, 0.3936], ["Si", 0.1667, 0.3333, 0.3936], ["Si", 0.3333, 0.6667, 0.3936], ["Si", 0.3333, 0.1667, 0.3936], ["Si", 0.5, 0.5, 0.3936], ["Si", 0.6667, 0.8333, 0.3936], ["Si", 0.5, 1.0, 0.3936], ["Si", 0.6667, 0.3333, 0.3936], ["Si", 0.8333, 0.6667, 0.3936], ["Si", 0.8333, 0.1667, 0.3936], ["C", 0.1667, 0.6667, 0.3792], ["C", 0.3333, 0.0, 0.3792], ["C", 0.1667, 0.1667, 0.3792], ["C", 0.3333, 0.5, 0.3792], ["C", 0.5, 0.8333, 0.3792], ["C", 0.5, 0.3333, 0.3792], ["C", 0.6667, 0.6667, 0.3792], ["C", 0.8333, 0.0, 0.3792], ["C", 0.6667, 0.1667, 0.3792], ["C", 0.8333, 0.5, 0.3792], ["C", 0.0, 0.8333, 0.3792], ["C", 0.0, 0.3333, 0.3792], ["H", 0.1667, 0.6667, 0.355], ["H", 0.3333, 0.0, 0.355], ["H", 0.1667, 0.1667, 0.355], ["H", 0.3333, 0.5, 0.355], ["H", 0.5, 0.8333, 0.355], ["H", 0.5, 0.3333, 0.355], ["H", 0.6667, 0.6667, 0.355], ["H", 0.8333, 0.0, 0.355], ["H", 0.6667, 0.1667, 0.355], ["H", 0.8333, 0.5, 0.355], ["H", 0.0, 0.8333, 0.355], ["H", 0.0, 0.3333, 0.355], ["Si", 0.9978, 0.5025, 0.0003], ["Si", 0.1627, 0.8366, 1.0], ["Si", 0.9967, 0.004, 0.9999], ["Si", 0.1623, 0.3359, 0.9993], ["Si", 0.3296, 0.6698, 0.9995], ["Si", 0.3291, 0.1677, 0.9998], ["Si", 0.4936, 0.5035, 0.9998], ["Si", 0.662, 0.8346, 0.9993], ["Si", 0.4999, 0.003, 0.9999], ["Si", 0.6613, 0.3359, 0.9996], ["Si", 0.8303, 0.6682, 0.0001], ["Si", 0.8328, 0.17, 0.9997], ["C", 0.1641, 0.6704, 0.0141], ["C", 0.3319, 0.0018, 0.0135], ["C", 0.1645, 0.1692, 0.0139], ["C", 0.3289, 0.5023, 0.0139], ["C", 0.4975, 0.8359, 0.0141], ["C", 0.495, 0.3357, 0.0137], ["C", 0.6636, 0.6684, 0.0135], ["C", 0.8295, 0.0014, 0.0138], ["C", 0.6655, 0.1704, 0.0136], ["C", 0.8294, 0.5009, 0.014], ["C", 0.9963, 0.8357, 0.014], ["C", 0.9971, 0.3355, 0.0142], ["Si", 0.1664, 0.6674, 0.0571], ["Si", 0.3331, 0.0001, 0.057], ["Si", 0.1665, 0.1673, 0.057], ["Si", 0.3325, 0.5002, 0.057], ["Si", 0.4996, 0.8339, 0.057], ["Si", 0.4989, 0.3338, 0.057], ["Si", 0.6662, 0.6671, 0.0569], ["Si", 0.8326, 0.0001, 0.0569], ["Si", 0.6668, 0.1674, 0.057], ["Si", 0.8325, 0.4999, 0.0571], ["Si", 0.9993, 0.8336, 0.0571], ["Si", 0.9995, 0.3336, 0.0571], ["C", 0.1667, 0.5, 0.0713], ["C", 0.3333, 0.8333, 0.0713], ["C", 0.1667, 1.0, 0.0713], ["C", 0.3333, 0.3333, 0.0713], ["C", 0.5, 0.6667, 0.0713], ["C", 0.5, 0.1667, 0.0713], ["C", 0.6667, 0.5, 0.0713], ["C", 0.8333, 0.8333, 0.0713], ["C", 0.6667, 1.0, 0.0713], ["C", 0.8333, 0.3333, 0.0713], ["C", 0.0, 0.6667, 0.0713], ["C", 0.0, 0.1667, 0.0713], ["Si", 0.1667, 0.5, 0.1143], ["Si", 0.3333, 0.8333, 0.1143], ["Si", 0.1667, 1.0, 0.1143], ["Si", 0.3333, 0.3333, 0.1143], ["Si", 0.5, 0.6667, 0.1143], ["Si", 0.5, 0.1667, 0.1143], ["Si", 0.6667, 0.5, 0.1143], ["Si", 0.8333, 0.8333, 0.1143], ["Si", 0.6667, 1.0, 0.1143], ["Si", 0.8333, 0.3333, 0.1143], ["Si", 0.0, 0.6667, 0.1143], ["Si", 0.0, 0.1667, 0.1143], ["C", 0.1667, 0.6667, 0.1287], ["C", 0.3333, 0.0, 0.1287], ["C", 0.1667, 0.1667, 0.1287], ["C", 0.3333, 0.5, 0.1287], ["C", 0.5, 0.8333, 0.1287], ["C", 0.5, 0.3333, 0.1287], ["C", 0.6667, 0.6667, 0.1287], ["C", 0.8333, 0.0, 0.1287], ["C", 0.6667, 0.1667, 0.1287], ["C", 0.8333, 0.5, 0.1287], ["C", 0.0, 0.8333, 0.1287], ["C", 0.0, 0.3333, 0.1287], ["Si", 0.1667, 0.6667, 0.1715], ["Si", 0.3333, 0.0, 0.1715], ["Si", 0.1667, 0.1667, 0.1715], ["Si", 0.3333, 0.5, 0.1715], ["Si", 0.5, 0.8333, 0.1715], ["Si", 0.5, 0.3333, 0.1715], ["Si", 0.6667, 0.6667, 0.1715], ["Si", 0.8333, 0.0, 0.1715], ["Si", 0.6667, 0.1667, 0.1715], ["Si", 0.8333, 0.5, 0.1715], ["Si", 0.0, 0.8333, 0.1715], ["Si", 0.0, 0.3333, 0.1715], ["C", 1.0, 0.5, 0.1857], ["C", 0.1667, 0.8333, 0.1857], ["C", 0.0, 0.0, 0.1857], ["C", 0.1667, 0.3333, 0.1857], ["C", 0.3333, 0.6667, 0.1857], ["C", 0.3333, 0.1667, 0.1857], ["C", 0.5, 0.5, 0.1857], ["C", 0.6667, 0.8333, 0.1857], ["C", 0.5, 1.0, 0.1857], ["C", 0.6667, 0.3333, 0.1857], ["C", 0.8333, 0.6667, 0.1857], ["C", 0.8333, 0.1667, 0.1857], ["Si", 1.0, 0.5, 0.2287], ["Si", 0.1667, 0.8333, 0.2287], ["Si", 0.0, 0.0, 0.2287], ["Si", 0.1667, 0.3333, 0.2287], ["Si", 0.3333, 0.6667, 0.2287], ["Si", 0.3333, 0.1667, 0.2287], ["Si", 0.5, 0.5, 0.2287], ["Si", 0.6667, 0.8333, 0.2287], ["Si", 0.5, 1.0, 0.2287], ["Si", 0.6667, 0.3333, 0.2287], ["Si", 0.8333, 0.6667, 0.2287], ["Si", 0.8333, 0.1667, 0.2287], ["C", 0.1667, 0.6667, 0.243], ["C", 0.3333, 0.0, 0.243], ["C", 0.1667, 0.1667, 0.243], ["C", 0.3333, 0.5, 0.243], ["C", 0.5, 0.8333, 0.243], ["C", 0.5, 0.3333, 0.243], ["C", 0.6667, 0.6667, 0.243], ["C", 0.8333, 0.0, 0.243], ["C", 0.6667, 0.1667, 0.243], ["C", 0.8333, 0.5, 0.243], ["C", 0.0, 0.8333, 0.243], ["C", 0.0, 0.3333, 0.243], ["H", 0.1667, 0.6667, 0.2673], ["H", 0.3333, 0.0, 0.2673], ["H", 0.1667, 0.1667, 0.2673], ["H", 0.3333, 0.5, 0.2673], ["H", 0.5, 0.8333, 0.2673], ["H", 0.5, 0.3333, 0.2673], ["H", 0.6667, 0.6667, 0.2673], ["H", 0.8333, 0.0, 0.2673], ["H", 0.6667, 0.1667, 0.2673], ["H", 0.8333, 0.5, 0.2673], ["H", 0.0, 0.8333, 0.2673], ["H", 0.0, 0.3333, 0.2673], ["O", 0.3693, 0.5627, 0.717], ["Hf", 0.6906, 0.121, 0.6999], ["O", 0.8784, 0.1705, 0.7921], ["O", 0.3325, 0.6728, 0.9628], ["Hf", 0.9392, 0.3067, 0.7535], ["O", 0.3937, 0.2663, 0.7658], ["Hf", 0.3495, 0.9125, 0.6949], ["Hf", 0.4381, 0.6488, 0.9277], ["O", 0.2564, 0.7325, 0.7236], ["O", 0.5543, 0.94, 0.828], ["O", 0.9166, 0.4413, 0.8511], ["Sr", 0.15, 0.5228, 0.6901], ["O", 0.2853, 0.5191, 0.8993], ["O", 0.1323, 0.676, 0.9005], ["O", 0.8352, 0.165, 0.9619], ["O", 0.6536, 0.3399, 0.6599], ["Hf", 0.4833, 0.1531, 0.9319], ["Hf", 0.5972, 0.3013, 0.7609], ["Hf", 0.4529, 0.2872, 0.6897], ["Hf", 0.4317, 0.736, 0.7484], ["O", 0.1663, 0.8685, 0.7905], ["O", 0.4597, 0.5731, 0.7692], ["O", 0.4955, 0.5164, 0.962], ["O", 0.9598, 0.6632, 0.7135], ["Hf", 0.2892, 0.1019, 0.7973], ["O", 0.6785, 0.497, 0.7821], ["Hf", 0.6867, 0.6843, 0.7679], ["Hf", 0.0737, 0.2108, 0.8158], ["O", 0.9676, 0.7294, 0.84], ["O", 0.5261, 0.8854, 0.7096], ["Hf", 0.1238, 0.5065, 0.872], ["O", 0.0203, 0.8415, 0.9064], ["O", 0.8342, 0.156, 0.6623], ["Hf", 0.0191, 0.8545, 0.6906], ["Hf", 0.0944, 0.7264, 0.7536], ["O", 0.5474, 0.3347, 0.9077], ["O", 0.1454, 0.3189, 0.66], ["O", 0.7131, 0.293, 0.7998], ["O", 0.5289, 0.8377, 0.9063], ["O", 0.8295, 0.6595, 0.962], ["O", 0.8456, 0.6773, 0.6609], ["O", 0.3263, 0.1535, 0.9618], ["O", 0.2827, 0.2619, 0.7108], ["O", 0.5895, 0.6145, 0.9059], ["Hf", 0.0064, 0.2315, 0.9285], ["O", 0.9102, 0.7525, 0.7674], ["O", 0.8284, 0.5314, 0.9108], ["O", 0.3608, 0.6874, 0.6604], ["O", 0.8502, 0.3487, 0.7092], ["O", 0.7451, 0.769, 0.8099], ["Hf", 0.2956, 0.3862, 0.7478], ["O", 0.0033, 0.0154, 0.9628], ["O", 0.6305, 0.4154, 0.7193], ["O", 0.847, 0.1118, 0.7206], ["O", 0.1816, 0.8449, 0.6608], ["Sr", 0.3592, 0.3497, 0.874], ["O", 0.9644, 0.5008, 0.6578], ["O", 0.6613, 0.7178, 0.723], ["Hf", 0.9624, 0.8674, 0.8078], ["O", 0.676, 0.8363, 0.6583], ["Hf", 0.3426, 0.8542, 0.816], ["O", 0.2923, 0.7251, 0.7798], ["O", 0.5042, 0.5011, 0.6624], ["O", 0.6518, 0.1575, 0.908], ["O", 0.5115, 0.0109, 0.6599], ["O", 0.8445, 0.0454, 0.9086], ["Hf", 0.7974, 0.4826, 0.8201], ["O", 0.1484, 0.3327, 0.9626], ["O", 0.1412, 0.3629, 0.8481], ["O", 0.6157, 0.8768, 0.7696], ["O", 0.1496, 0.1838, 0.9093], ["O", 0.2788, 0.2367, 0.8256], ["Hf", 0.012, 0.6652, 0.9356], ["O", 0.9848, 0.5111, 0.7643], ["O", 0.4864, 0.1281, 0.7089], ["O", 0.3111, 0.0243, 0.907], ["O", 0.0002, 0.5148, 0.9634], ["O", 0.6402, 0.3357, 0.9623], ["O", 0.1912, 0.9194, 0.7186], ["O", 0.515, 0.0179, 0.9619], ["Hf", 0.0195, 0.1559, 0.6936], ["O", 0.4593, 0.0626, 0.7869], ["O", 0.6617, 0.4091, 0.8529], ["O", 0.9637, 0.3608, 0.9026], ["Hf", 0.8128, 0.4924, 0.6898], ["O", 0.3337, 0.1586, 0.6571], ["Sr", 0.7134, 0.8728, 0.8615], ["Hf", 0.1359, 0.8253, 0.8699], ["Hf", 0.1431, 0.0198, 0.9313], ["O", 0.6502, 0.8341, 0.9619], ["O", 0.9878, 0.9833, 0.7149], ["Hf", 0.6599, 0.0612, 0.7907], ["O", 0.0962, 0.3309, 0.7237], ["O", 0.0919, 0.0636, 0.7857], ["O", 0.2223, 0.7048, 0.8473], ["O", 0.9545, 0.0158, 0.8372], ["O", 0.0124, 0.0049, 0.6585], ["O", 0.1484, 0.841, 0.9622], ["O", 0.1411, 0.3499, 0.7783], ["Hf", 0.5413, 0.6912, 0.6873], ["Hf", 0.6521, 0.5159, 0.9341], ["O", 0.2745, 0.9789, 0.8404], ["Hf", 0.6727, 0.9948, 0.9326], ["Hf", 0.7632, 0.3562, 0.8861], ["O", 0.6917, 0.1787, 0.749]]}, "structure_after_r2scan": {"lattice_angstrom": [[9.228, 5.328, 0.0], [-9.228, 5.328, 0.0], [0.0, 0.0, 44.04]], "sites_fractional": [["Si", 0.9969, 0.497, 0.6216], ["Si", 0.1692, 0.8323, 0.6219], ["Si", 0.0019, 0.9977, 0.6227], ["Si", 0.1637, 0.3278, 0.6228], ["Si", 0.3382, 0.6728, 0.6241], ["Si", 0.3296, 0.1644, 0.6208], ["Si", 0.5024, 0.5001, 0.6229], ["Si", 0.6706, 0.8345, 0.6222], ["Si", 0.4995, 0.003, 0.6223], ["Si", 0.6648, 0.3321, 0.6208], ["Si", 0.8343, 0.6649, 0.6235], ["Si", 0.83, 0.1636, 0.6232], ["C", 0.1678, 0.6649, 0.6087], ["C", 0.3328, 0.9993, 0.6073], ["C", 0.1648, 0.1647, 0.6073], ["C", 0.3334, 0.5007, 0.6102], ["C", 0.503, 0.8366, 0.6088], ["C", 0.4984, 0.3325, 0.6079], ["C", 0.6686, 0.6663, 0.6083], ["C", 0.836, 0.0004, 0.6085], ["C", 0.6661, 0.1665, 0.6079], ["C", 0.8318, 0.4993, 0.6078], ["C", 0.0003, 0.8305, 0.6086], ["C", 0.9982, 0.3307, 0.6085], ["Si", 0.1672, 0.6662, 0.5655], ["Si", 0.3332, 0.9996, 0.5649], ["Si", 0.1658, 0.1661, 0.5649], ["Si", 0.3331, 0.5004, 0.5661], ["Si", 0.5003, 0.8338, 0.5656], ["Si", 0.4996, 0.3334, 0.565], ["Si", 0.6673, 0.6665, 0.5654], ["Si", 0.8342, 0.0004, 0.5655], ["Si", 0.6666, 0.1664, 0.5651], ["Si", 0.8327, 0.5001, 0.565], ["Si", 0.9998, 0.8326, 0.5654], ["Si", 0.9994, 0.3324, 0.5655], ["C", 0.1667, 0.5, 0.5509], ["C", 0.3333, 0.8333, 0.5509], ["C", 0.1667, 1.0, 0.5509], ["C", 0.3333, 0.3333, 0.5509], ["C", 0.5, 0.6667, 0.5509], ["C", 0.5, 0.1667, 0.5509], ["C", 0.6667, 0.5, 0.5509], ["C", 0.8333, 0.8333, 0.5509], ["C", 0.6667, 1.0, 0.5509], ["C", 0.8333, 0.3333, 0.5509], ["C", 0.0, 0.6667, 0.5509], ["C", 0.0, 0.1667, 0.5509], ["Si", 0.1667, 0.5, 0.5079], ["Si", 0.3333, 0.8333, 0.5079], ["Si", 0.1667, 1.0, 0.5079], ["Si", 0.3333, 0.3333, 0.5079], ["Si", 0.5, 0.6667, 0.5079], ["Si", 0.5, 0.1667, 0.5079], ["Si", 0.6667, 0.5, 0.5079], ["Si", 0.8333, 0.8333, 0.5079], ["Si", 0.6667, 1.0, 0.5079], ["Si", 0.8333, 0.3333, 0.5079], ["Si", 0.0, 0.6667, 0.5079], ["Si", 0.0, 0.1667, 0.5079], ["C", 0.1667, 0.6667, 0.4936], ["C", 0.3333, 0.0, 0.4936], ["C", 0.1667, 0.1667, 0.4936], ["C", 0.3333, 0.5, 0.4936], ["C", 0.5, 0.8333, 0.4936], ["C", 0.5, 0.3333, 0.4936], ["C", 0.6667, 0.6667, 0.4936], ["C", 0.8333, 0.0, 0.4936], ["C", 0.6667, 0.1667, 0.4936], ["C", 0.8333, 0.5, 0.4936], ["C", 0.0, 0.8333, 0.4936], ["C", 0.0, 0.3333, 0.4936], ["Si", 0.1667, 0.6667, 0.4507], ["Si", 0.3333, 0.0, 0.4507], ["Si", 0.1667, 0.1667, 0.4507], ["Si", 0.3333, 0.5, 0.4507], ["Si", 0.5, 0.8333, 0.4507], ["Si", 0.5, 0.3333, 0.4507], ["Si", 0.6667, 0.6667, 0.4507], ["Si", 0.8333, 0.0, 0.4507], ["Si", 0.6667, 0.1667, 0.4507], ["Si", 0.8333, 0.5, 0.4507], ["Si", 0.0, 0.8333, 0.4507], ["Si", 0.0, 0.3333, 0.4507], ["C", 1.0, 0.5, 0.4366], ["C", 0.1667, 0.8333, 0.4366], ["C", 0.0, 0.0, 0.4366], ["C", 0.1667, 0.3333, 0.4366], ["C", 0.3333, 0.6667, 0.4366], ["C", 0.3333, 0.1667, 0.4366], ["C", 0.5, 0.5, 0.4366], ["C", 0.6667, 0.8333, 0.4366], ["C", 0.5, 1.0, 0.4366], ["C", 0.6667, 0.3333, 0.4366], ["C", 0.8333, 0.6667, 0.4366], ["C", 0.8333, 0.1667, 0.4366], ["Si", 1.0, 0.5, 0.3936], ["Si", 0.1667, 0.8333, 0.3936], ["Si", 0.0, 0.0, 0.3936], ["Si", 0.1667, 0.3333, 0.3936], ["Si", 0.3333, 0.6667, 0.3936], ["Si", 0.3333, 0.1667, 0.3936], ["Si", 0.5, 0.5, 0.3936], ["Si", 0.6667, 0.8333, 0.3936], ["Si", 0.5, 1.0, 0.3936], ["Si", 0.6667, 0.3333, 0.3936], ["Si", 0.8333, 0.6667, 0.3936], ["Si", 0.8333, 0.1667, 0.3936], ["C", 0.1667, 0.6667, 0.3792], ["C", 0.3333, 0.0, 0.3792], ["C", 0.1667, 0.1667, 0.3792], ["C", 0.3333, 0.5, 0.3792], ["C", 0.5, 0.8333, 0.3792], ["C", 0.5, 0.3333, 0.3792], ["C", 0.6667, 0.6667, 0.3792], ["C", 0.8333, 0.0, 0.3792], ["C", 0.6667, 0.1667, 0.3792], ["C", 0.8333, 0.5, 0.3792], ["C", 0.0, 0.8333, 0.3792], ["C", 0.0, 0.3333, 0.3792], ["H", 0.1667, 0.6667, 0.355], ["H", 0.3333, 0.0, 0.355], ["H", 0.1667, 0.1667, 0.355], ["H", 0.3333, 0.5, 0.355], ["H", 0.5, 0.8333, 0.355], ["H", 0.5, 0.3333, 0.355], ["H", 0.6667, 0.6667, 0.355], ["H", 0.8333, 0.0, 0.355], ["H", 0.6667, 0.1667, 0.355], ["H", 0.8333, 0.5, 0.355], ["H", 0.0, 0.8333, 0.355], ["H", 0.0, 0.3333, 0.355], ["Si", 0.9998, 0.4996, 0.0004], ["Si", 0.1656, 0.8335, 0.0004], ["Si", 0.9998, 0.0022, 0.9998], ["Si", 0.1648, 0.3337, 0.9992], ["Si", 0.3323, 0.6671, 0.9995], ["Si", 0.3324, 0.1655, 0.0002], ["Si", 0.4971, 0.5015, 0.9997], ["Si", 0.6648, 0.8325, 0.9997], ["Si", 0.5027, 0.0008, 0.0002], ["Si", 0.665, 0.3347, 0.0003], ["Si", 0.8344, 0.6667, 0.0], ["Si", 0.8352, 0.1676, 0.9995], ["C", 0.1666, 0.6677, 0.0142], ["C", 0.3344, 0.9997, 0.0138], ["C", 0.1673, 0.1676, 0.0139], ["C", 0.3317, 0.5002, 0.0138], ["C", 0.4995, 0.8337, 0.0142], ["C", 0.4976, 0.3341, 0.0138], ["C", 0.6667, 0.6666, 0.0135], ["C", 0.8324, 0.9996, 0.0138], ["C", 0.6682, 0.1687, 0.0137], ["C", 0.8324, 0.4998, 0.0143], ["C", 0.9992, 0.8346, 0.014], ["C", 0.9992, 0.3331, 0.0142], ["Si", 0.1669, 0.6669, 0.057], ["Si", 0.3335, 0.9996, 0.0571], ["Si", 0.1669, 0.167, 0.0569], ["Si", 0.3328, 0.4997, 0.0568], ["Si", 0.4997, 0.8334, 0.057], ["Si", 0.4991, 0.3335, 0.057], ["Si", 0.6667, 0.6667, 0.0569], ["Si", 0.8331, 0.9998, 0.0569], ["Si", 0.6674, 0.1672, 0.057], ["Si", 0.833, 0.4997, 0.0571], ["Si", 0.9995, 0.8334, 0.057], ["Si", 0.9997, 0.3331, 0.057], ["C", 0.1667, 0.5, 0.0713], ["C", 0.3333, 0.8333, 0.0713], ["C", 0.1667, 1.0, 0.0713], ["C", 0.3333, 0.3333, 0.0713], ["C", 0.5, 0.6667, 0.0713], ["C", 0.5, 0.1667, 0.0713], ["C", 0.6667, 0.5, 0.0713], ["C", 0.8333, 0.8333, 0.0713], ["C", 0.6667, 1.0, 0.0713], ["C", 0.8333, 0.3333, 0.0713], ["C", 0.0, 0.6667, 0.0713], ["C", 0.0, 0.1667, 0.0713], ["Si", 0.1667, 0.5, 0.1143], ["Si", 0.3333, 0.8333, 0.1143], ["Si", 0.1667, 1.0, 0.1143], ["Si", 0.3333, 0.3333, 0.1143], ["Si", 0.5, 0.6667, 0.1143], ["Si", 0.5, 0.1667, 0.1143], ["Si", 0.6667, 0.5, 0.1143], ["Si", 0.8333, 0.8333, 0.1143], ["Si", 0.6667, 1.0, 0.1143], ["Si", 0.8333, 0.3333, 0.1143], ["Si", 0.0, 0.6667, 0.1143], ["Si", 0.0, 0.1667, 0.1143], ["C", 0.1667, 0.6667, 0.1287], ["C", 0.3333, 0.0, 0.1287], ["C", 0.1667, 0.1667, 0.1287], ["C", 0.3333, 0.5, 0.1287], ["C", 0.5, 0.8333, 0.1287], ["C", 0.5, 0.3333, 0.1287], ["C", 0.6667, 0.6667, 0.1287], ["C", 0.8333, 0.0, 0.1287], ["C", 0.6667, 0.1667, 0.1287], ["C", 0.8333, 0.5, 0.1287], ["C", 0.0, 0.8333, 0.1287], ["C", 0.0, 0.3333, 0.1287], ["Si", 0.1667, 0.6667, 0.1715], ["Si", 0.3333, 0.0, 0.1715], ["Si", 0.1667, 0.1667, 0.1715], ["Si", 0.3333, 0.5, 0.1715], ["Si", 0.5, 0.8333, 0.1715], ["Si", 0.5, 0.3333, 0.1715], ["Si", 0.6667, 0.6667, 0.1715], ["Si", 0.8333, 0.0, 0.1715], ["Si", 0.6667, 0.1667, 0.1715], ["Si", 0.8333, 0.5, 0.1715], ["Si", 0.0, 0.8333, 0.1715], ["Si", 0.0, 0.3333, 0.1715], ["C", 1.0, 0.5, 0.1857], ["C", 0.1667, 0.8333, 0.1857], ["C", 0.0, 0.0, 0.1857], ["C", 0.1667, 0.3333, 0.1857], ["C", 0.3333, 0.6667, 0.1857], ["C", 0.3333, 0.1667, 0.1857], ["C", 0.5, 0.5, 0.1857], ["C", 0.6667, 0.8333, 0.1857], ["C", 0.5, 1.0, 0.1857], ["C", 0.6667, 0.3333, 0.1857], ["C", 0.8333, 0.6667, 0.1857], ["C", 0.8333, 0.1667, 0.1857], ["Si", 1.0, 0.5, 0.2287], ["Si", 0.1667, 0.8333, 0.2287], ["Si", 0.0, 0.0, 0.2287], ["Si", 0.1667, 0.3333, 0.2287], ["Si", 0.3333, 0.6667, 0.2287], ["Si", 0.3333, 0.1667, 0.2287], ["Si", 0.5, 0.5, 0.2287], ["Si", 0.6667, 0.8333, 0.2287], ["Si", 0.5, 1.0, 0.2287], ["Si", 0.6667, 0.3333, 0.2287], ["Si", 0.8333, 0.6667, 0.2287], ["Si", 0.8333, 0.1667, 0.2287], ["C", 0.1667, 0.6667, 0.243], ["C", 0.3333, 0.0, 0.243], ["C", 0.1667, 0.1667, 0.243], ["C", 0.3333, 0.5, 0.243], ["C", 0.5, 0.8333, 0.243], ["C", 0.5, 0.3333, 0.243], ["C", 0.6667, 0.6667, 0.243], ["C", 0.8333, 0.0, 0.243], ["C", 0.6667, 0.1667, 0.243], ["C", 0.8333, 0.5, 0.243], ["C", 0.0, 0.8333, 0.243], ["C", 0.0, 0.3333, 0.243], ["H", 0.1667, 0.6667, 0.2673], ["H", 0.3333, 0.0, 0.2673], ["H", 0.1667, 0.1667, 0.2673], ["H", 0.3333, 0.5, 0.2673], ["H", 0.5, 0.8333, 0.2673], ["H", 0.5, 0.3333, 0.2673], ["H", 0.6667, 0.6667, 0.2673], ["H", 0.8333, 0.0, 0.2673], ["H", 0.6667, 0.1667, 0.2673], ["H", 0.8333, 0.5, 0.2673], ["H", 0.0, 0.8333, 0.2673], ["H", 0.0, 0.3333, 0.2673], ["O", 0.4352, 0.5535, 0.7179], ["Hf", 0.745, 0.0825, 0.7021], ["O", 0.9308, 0.1654, 0.7921], ["O", 0.3363, 0.6666, 0.9627], ["Hf", 0.996, 0.285, 0.7519], ["O", 0.442, 0.233, 0.7692], ["Hf", 0.3829, 0.862, 0.6945], ["Hf", 0.4403, 0.6386, 0.928], ["O", 0.3085, 0.706, 0.7292], ["O", 0.611, 0.9086, 0.8295], ["O", 0.9336, 0.4492, 0.8505], ["Sr", 0.1659, 0.5001, 0.6921], ["O", 0.2951, 0.4982, 0.8996], ["O", 0.1549, 0.6573, 0.9031], ["O", 0.8386, 0.1591, 0.9618], ["O", 0.6598, 0.3317, 0.6587], ["Hf", 0.4998, 0.1593, 0.9334], ["Hf", 0.6324, 0.2451, 0.7575], ["Hf", 0.4854, 0.2087, 0.688], ["Hf", 0.4865, 0.7116, 0.7516], ["O", 0.2179, 0.833, 0.7924], ["O", 0.523, 0.5461, 0.769], ["O", 0.5023, 0.5122, 0.9617], ["O", 0.9846, 0.6312, 0.7132], ["Hf", 0.3412, 0.0738, 0.8016], ["O", 0.733, 0.4578, 0.7718], ["Hf", 0.7454, 0.6509, 0.7657], ["Hf", 0.1126, 0.1819, 0.8153], ["O", 0.0584, 0.7784, 0.8486], ["O", 0.5765, 0.8548, 0.7106], ["Hf", 0.1384, 0.4888, 0.8707], ["O", 0.0512, 0.8346, 0.9077], ["O", 0.8095, 0.1488, 0.66], ["Hf", 0.0305, 0.8209, 0.6904], ["Hf", 0.1338, 0.707, 0.7521], ["O", 0.5584, 0.3365, 0.9085], ["O", 0.1525, 0.3085, 0.6597], ["O", 0.7334, 0.2546, 0.7998], ["O", 0.5227, 0.8288, 0.9077], ["O", 0.838, 0.658, 0.9622], ["O", 0.8411, 0.6612, 0.6618], ["O", 0.3343, 0.1506, 0.9622], ["O", 0.3394, 0.2336, 0.7125], ["O", 0.6091, 0.6241, 0.9066], ["Hf", 0.0126, 0.2181, 0.9289], ["O", 0.9671, 0.7429, 0.7671], ["O", 0.839, 0.5261, 0.9105], ["O", 0.3498, 0.6977, 0.6618], ["O", 0.8784, 0.3274, 0.7114], ["O", 0.7995, 0.6556, 0.8138], ["Hf", 0.3583, 0.3642, 0.7482], ["O", 0.01, 0.0137, 0.9625], ["O", 0.6396, 0.3617, 0.7165], ["O", 0.9293, 0.1124, 0.7156], ["O", 0.1781, 0.8329, 0.6594], ["Sr", 0.3718, 0.335, 0.8746], ["O", 0.9797, 0.4894, 0.6584], ["O", 0.7487, 0.6915, 0.7202], ["Hf", 0.0095, 0.8362, 0.8105], ["O", 0.679, 0.8334, 0.6591], ["Hf", 0.3975, 0.8263, 0.8183], ["O", 0.3675, 0.6845, 0.7869], ["O", 0.5179, 0.5077, 0.66], ["O", 0.663, 0.1561, 0.9094], ["O", 0.4906, 0.0167, 0.6597], ["O", 0.8474, 0.0291, 0.9094], ["Hf", 0.7924, 0.4471, 0.8183], ["O", 0.1527, 0.3284, 0.9625], ["O", 0.153, 0.339, 0.8471], ["O", 0.6879, 0.8438, 0.7709], ["O", 0.1545, 0.1697, 0.9097], ["O", 0.3091, 0.2029, 0.8294], ["Hf", 0.025, 0.6582, 0.9346], ["O", 0.0512, 0.4915, 0.7601], ["O", 0.529, 0.0794, 0.7146], ["O", 0.3301, 0.0237, 0.9076], ["O", 0.002, 0.5071, 0.9637], ["O", 0.6479, 0.3359, 0.963], ["O", 0.2217, 0.867, 0.7159], ["O", 0.5209, 0.0153, 0.9624], ["Hf", 0.1265, 0.1565, 0.694], ["O", 0.5067, 0.016, 0.7857], ["O", 0.6592, 0.3666, 0.8519], ["O", 0.9721, 0.3445, 0.9009], ["Hf", 0.8299, 0.4617, 0.6907], ["O", 0.3233, 0.1615, 0.6579], ["Sr", 0.7542, 0.845, 0.8666], ["Hf", 0.2186, 0.8399, 0.8759], ["Hf", 0.1535, 0.0105, 0.9328], ["O", 0.6546, 0.8309, 0.9624], ["O", 0.0664, 0.9784, 0.7161], ["Hf", 0.7141, 0.0299, 0.7922], ["O", 0.1676, 0.3264, 0.724], ["O", 0.1447, 0.0307, 0.7892], ["O", 0.2719, 0.6927, 0.8517], ["O", 0.9558, 0.9759, 0.8311], ["O", 0.0148, 0.9889, 0.6599], ["O", 0.155, 0.8356, 0.9628], ["O", 0.1984, 0.3143, 0.7781], ["Hf", 0.6061, 0.6728, 0.6892], ["Hf", 0.6657, 0.5179, 0.9344], ["O", 0.358, 0.9735, 0.8423], ["Hf", 0.6742, 0.9864, 0.9326], ["Hf", 0.7785, 0.3503, 0.8859], ["O", 0.7491, 0.1358, 0.7498]]}, "definitions": "The barrier for holes is the channel's valence edge less the insulator's, and that for electrons is the insulator's conduction edge less the channel's. By our own rule, the glass's valence edge passes over one filled level for every 20 anions, which in oxides usually puts it 0.2 to 0.7 eV under the highest, and with nitrogen can put it further. Its conduction edge passes over up to as many empty levels that are spread over fewer than ten atoms.", "run_times": ["r²SCAN and HSE06 on the channel's crystal (8 atoms): 8 s on 16 vCPUs (Intel Xeon).", "melt, quench and vibrations of the glass with PET-MAD, 6 runs (99 atoms): 795 to 2,281 s each on 4 vCPUs (AMD EPYC, Intel Xeon).", "r²SCAN relaxation of the glass in the DFT code, 6 runs (99 atoms): 167 to 501 s each on 16 vCPUs (AMD EPYC, Intel Xeon).", "levels of the glass in the DFT code, once with HSE06 and twice with dielectric-dependent PBE0, 6 runs (99 atoms): 521 to 1,054 s each on 16 vCPUs (AMD EPYC).", "melt and quench of the insulator on the channel with PET-MAD, 10 runs (273 atoms): 629 to 1,533 s each on 16 vCPUs (AMD EPYC, Intel Xeon).", "r²SCAN relaxation of the stack in the DFT code, 10 runs (369 atoms): 225 to 773 s each on 16 vCPUs (AMD EPYC)."]}